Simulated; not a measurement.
{"formula": "MgCd2Se2S", "space_group": "Cmc2_1", "property": "phonon spectrum", "method": {"name": "harmonic phonons by finite displacements in r²SCAN+rVV10", "program": "The DFT code for the forces and phonopy 4.13 for the interpolation, with our own scripts for the force constants and sums", "known_error": "In our tests of r²SCAN on insulators without moments, the highest optical frequency at Γ, without any longitudinal shift, was typically 1.3% from the measured one (91 crystals) and the entropy at 298 K 1.2% (62), with nine in ten within about 6 and 4%, but one soft polar mode was 30% too low."}, "notes": ["The force constants are from frozen waves at 6 distinct wavevectors, on a superlattice that is at least 13 Å across.", "The LO–TO splitting is from Born charges and ε∞ found by perturbation theory with r²SCAN.", "The optical frequencies at Γ are without the shift of the longitudinal modes.", "The sums over the modes are given whether or not the crystal survives to each temperature, and leave out anharmonicity and thermal expansion.", "An instability between the calculated wavevectors could be missed, as could a weak one to a uniform strain.", "The Debye temperature is that of a Debye spectrum with the same mean frequency, and can lie far from the usual one, which rests on the sound waves.", "The dispersion's lines are in the reciprocal axes of the conventional cell, and run from Γ up to the wave that doubles the primitive cell. A point with * is interpolated, which is least sure for the lowest branches, and can make a real mode imaginary. At ζ = 0 the longitudinal modes have their shift for that direction.", "Wavevectors q are in the reciprocal axes of the conventional cell.", "The remaining notes are on the crystal's structure and ground state.", "The gap in r²SCAN+rVV10 is typically 20 to 30% too narrow, by our tests."], "values": {"has_imaginary_modes": false, "highest_frequency_cm-1": 373, "optical_frequencies_at_gamma_cm-1": [39, 40, 56, 58, 69, 71, 74, 78, 80, 112, 142, 142, 148, 151, 170, 173, 175, 177, 179, 181, 185, 186, 206, 230, 243, 258, 264, 278, 280, 305, 330, 339, 352], "highest_longitudinal_frequency_at_gamma_cm-1": 373, "frequencies_at_zone_boundary_cm-1": {"q = (0, 0, 1/2)": [32, 32, 33, 33, 38, 38, 51, 51, 78, 78, 80, 80, 120, 120, 151, 151, 171, 171, 174, 174, 180, 180, 186, 186, 190, 190, 241, 241, 260, 260, 279, 279, 321, 321, 359, 359], "q = (1, 0, 0)": [34, 37, 46, 46, 46, 51, 56, 61, 63, 77, 81, 83, 111, 113, 142, 146, 163, 168, 174, 180, 181, 182, 182, 184, 191, 208, 225, 248, 257, 258, 281, 308, 318, 328, 341, 352], "q = (1/2, 1/2, 0)": [38, 39, 41, 43, 47, 49, 54, 64, 65, 71, 83, 88, 115, 118, 139, 152, 154, 170, 173, 176, 177, 183, 184, 188, 188, 211, 226, 250, 261, 261, 282, 289, 309, 330, 352, 353], "q = (1, 0, 1/2)": [41, 41, 43, 43, 47, 47, 60, 60, 62, 62, 77, 77, 134, 134, 138, 138, 170, 170, 177, 177, 180, 180, 181, 181, 189, 189, 245, 245, 258, 258, 293, 293, 322, 322, 352, 352], "q = (1/2, 1/2, 1/2)": [41, 41, 43, 43, 49, 49, 54, 54, 63, 63, 79, 79, 132, 132, 144, 144, 166, 166, 177, 177, 178, 178, 183, 183, 190, 190, 246, 246, 260, 260, 284, 284, 328, 328, 351, 351]}, "dispersion_cm-1": {"(ζ, 0, 0)": {"ζ = 0": [0, 0, 0, 39, 40, 56, 58, 69, 71, 73, 78, 80, 112, 142, 144, 148, 151, 173, 175, 177, 178, 179, 181, 186, 186, 206, 230, 243, 257, 267, 280, 305, 319, 330, 339, 352], "ζ = 1/2*": [22, 24, 43, 51, 52, 53, 57, 60, 64, 69, 75, 79, 111, 130, 142, 148, 158, 170, 175, 177, 179, 181, 183, 185, 190, 207, 227, 245, 261, 263, 278, 306, 319, 330, 340, 352], "ζ = 1": [34, 37, 46, 46, 46, 51, 56, 61, 63, 77, 81, 83, 111, 113, 142, 146, 163, 168, 174, 180, 181, 182, 182, 184, 191, 208, 225, 248, 257, 258, 281, 308, 318, 328, 341, 352]}, "(0, ζ, 0)": {"ζ = 0": [0, 0, 0, 39, 40, 56, 58, 69, 71, 73, 78, 79, 112, 142, 142, 148, 154, 170, 173, 175, 178, 181, 185, 186, 196, 207, 234, 243, 257, 264, 278, 280, 305, 333, 352, 363], "ζ = 1/2*": [35, 37, 40, 45, 46, 49, 52, 58, 63, 72, 84, 93, 114, 127, 130, 152, 156, 171, 172, 174, 180, 180, 186, 187, 189, 211, 227, 251, 258, 261, 279, 293, 308, 330, 352, 353], "ζ = 1": [34, 37, 46, 46, 46, 51, 56, 61, 63, 77, 81, 83, 111, 113, 142, 146, 163, 168, 174, 180, 181, 182, 182, 184, 191, 208, 225, 248, 257, 258, 281, 308, 318, 328, 341, 352]}, "(0, 0, ζ)": {"ζ = 0": [0, 0, 0, 39, 40, 56, 58, 69, 71, 74, 78, 79, 115, 142, 142, 150, 151, 170, 175, 177, 179, 181, 185, 185, 196, 206, 230, 243, 257, 264, 278, 280, 312, 330, 339, 373], "ζ = 1/4*": [20, 20, 38, 38, 47, 47, 49, 63, 73, 74, 76, 79, 103, 146, 146, 147, 162, 171, 176, 176, 180, 182, 184, 185, 194, 195, 237, 242, 258, 263, 278, 279, 315, 328, 346, 369], "ζ = 1/2": [32, 32, 33, 33, 38, 38, 51, 51, 78, 78, 80, 80, 120, 120, 151, 151, 171, 171, 174, 174, 180, 180, 186, 186, 190, 190, 241, 241, 260, 260, 279, 279, 321, 321, 359, 359]}}, "density_of_states": {"bin_width_cm-1": 20, "percent_of_modes": [0, 5, 16, 9, 2, 2, 4, 6, 12, 13, 1, 2, 7, 4, 4, 3, 3, 5, 0]}, "mean_frequency_cm-1": 164, "mean_frequency_by_element_cm-1": {"Mg": 255, "Cd": 99, "Se": 146, "S": 241}, "debye_temperature_of_the_mean_frequency_K": 315, "widest_gap_cm-1": 13, "branch_groups": [{"branches": 12, "range_cm-1": [0, 97], "kinetic_energy_percent": {"Cd": 62, "Se": 28}}, {"branches": 14, "range_cm-1": [103, 211], "kinetic_energy_percent": {"Se": 56, "Cd": 29}}, {"branches": 2, "range_cm-1": [224, 251], "kinetic_energy_percent": {"S": 49, "Mg": 24, "Se": 16, "Cd": 11}}, {"branches": 2, "range_cm-1": [257, 267], "kinetic_energy_percent": {"S": 77}}, {"branches": 6, "range_cm-1": [277, 373], "kinetic_energy_percent": {"Mg": 62, "S": 31}}], "zero_point_energy_meV_per_atom": 30.6, "vibrational_free_energy_meV_per_atom": {"50 K": 29, "100 K": 24, "200 K": 1, "298 K": -32, "600 K": -178, "1000 K": -430}, "vibrational_entropy_J_per_K_mol_atoms": {"50 K": 6.4, "100 K": 14.9, "200 K": 28.1, "298 K": 37.1, "600 K": 53.9, "1000 K": 66.6}, "isochoric_heat_capacity_J_per_K_mol_atoms": {"50 K": 8.9, "100 K": 15.9, "200 K": 21.6, "298 K": 23.3, "600 K": 24.5, "1000 K": 24.8}, "isochoric_specific_heat_at_298_K_J_per_g_K": 0.319, "mean_on_site_force_constant_N_per_m": {"Mg": 106, "Cd": 92, "Se": 118, "S": 125}, "rms_displacement_along_one_axis_at_298_K_Å": {"Mg": 0.127, "Cd": 0.141, "Se": 0.124, "S": 0.119}, "rms_displacement_along_one_axis_at_0_K_Å": {"Mg": 0.061, "Cd": 0.047, "Se": 0.046, "S": 0.054}, "rms_displacement_by_axis_at_298_K_Å": {"Mg": {"a": 0.127, "b": 0.124, "c": 0.129}, "Cd": {"a": 0.136, "b": 0.14, "c": 0.148}, "Se": {"a": 0.118, "b": 0.124, "c": 0.13}, "S": {"a": 0.121, "b": 0.117, "c": 0.12}}}, "structure": {"cell": {"a": 12.679, "b": 7.286, "c": 6.844}, "sites": [["Mg", "4a", 0, 0.153, 0], ["Cd", "8b", 0.1608, 0.3266, 0.4818], ["Se", "8b", 0.1607, 0.327, 0.869], ["S", "4a", 0, 0.1538, 0.3571]], "relaxed_in": "r²SCAN+rVV10", "starting_structure": "a calculated one from the Alexandria database"}, "ground_state": {"method": "r²SCAN+rVV10", "program": "dft", "energy_above_hull_meV_per_atom": 42, "magnetic_order": "none"}, "notes_on_the_results": {"notes": ["The zone's boundary is listed only where a wave doubles the cell. The softest mode there has 63% of its kinetic energy on Cd and 32% on Se. Cd moves furthest."]}, "run_times": {"this_property": ["r²SCAN+rVV10 single point (12 atoms, 128 k-points): 49 s on 4 vCPUs (AMD EPYC).", "r²SCAN+rVV10 single point, 86 runs: from 14 s (12 atoms, 128 k-points) to 85 s (24 atoms, 64 k-points) on 16 vCPUs (AMD EPYC), summing to 62 min.", "r²SCAN DFPT permittivity and Born charges with their ground state (12 atoms, 60 k-points, 5×5×5 k-mesh for the density and further k-points of its own for the field's response): 70 s on 16 vCPUs (AMD EPYC).", "phonopy, phonon spectrum and thermal properties from given force constants (12 atoms): 5 s on 4 vCPUs (AMD EPYC).", "phonopy, phonon density of states from given force constants (12 atoms): 3 s on 4 vCPUs (AMD EPYC).", "phonopy, phonon dispersion from given force constants (12 atoms): 3 s on 4 vCPUs (AMD EPYC).", "Together these used 17 vCPU-hours."]}}